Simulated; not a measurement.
{"formula": "Ag2CO3", "space_group": "C2/c", "property": "effective masses", "method": {"name": "r²SCAN+rVV10 without spin–orbit coupling or phonons, as the bare bands' conductivity masses, averaged over each edge's carriers at 300 K", "program": "The DFT code and BoltzTraP2 26.3.1"}, "notes": ["A carrier's mass is the harmonic mean over directions.", "The distance to the next band is the least at one k-point, among the states within 0.1 eV of the edge.", "Values are capped at 50 mₑ. A heavier mass is only rough, and the interpolation's noise can make it far too light.", "Coordinates of k are in the reciprocal axes of the conventional cell.", "The remaining notes are on the crystal's structure and ground state.", "r²SCAN+rVV10 puts Cu's and Ag's filled d levels too high, so such a compound's gap is typically 0.8 to 1.5 eV too narrow, and can close."], "caution": "Some of these results are doubtful; see the notes after them.", "structure": {"cell": {"a": 8.411, "b": 5.643, "c": 6.33, "beta": 100.13}, "sites": [["Ag", "8f", 0.1642, 0.0366, 0.4438], ["C", "4e", 0, 0.5168, 0.25], ["O", "4e", 0, 0.2879, 0.25], ["O", "8f", 0.1277, 0.3697, 0.8346]], "relaxed_in": "r²SCAN+rVV10", "starting_structure": "a calculated one from the Alexandria database"}, "values": {"electron_mass_mₑ": 0.64, "electron_masses_by_direction_mₑ": {"at 4° from [101]": 0.43, "along b": 0.58, "at 20° from [10−1]": 1.5}, "electron_density_of_states_mass_mₑ": 0.72, "effective_density_of_conduction_states_at_300_K_per_cm3": 1.5e+19, "conduction_bottom_at": "Γ", "distance_to_the_next_conduction_band_eV": 2.21, "hole_mass_mₑ": 1.3, "hole_masses_by_direction_mₑ": {"along b": 0.86, "along [101]": 0.91, "at 17° from [10−1]": "over 50"}, "hole_density_of_states_mass_mₑ": 4.4, "effective_density_of_valence_states_at_300_K_per_cm3": 2.3e+20, "valence_top_at": "zone-boundary point k = (0.5, 0.5, −0.5)", "distance_to_the_next_valence_band_eV": 0.84}, "ground_state": {"method": "r²SCAN+rVV10", "program": "dft", "energy_above_hull_meV_per_atom": 27, "magnetic_order": "none"}, "notes_on_the_results": {"notes": ["Holes, whose edge lies at the zone-boundary point k = (0.5, 0.5, −0.5): 0.86 mₑ along b, 0.91 along [101] and 72 at 17° from [10−1], with a harmonic mean of 1.32. Their density-of-states mass, with all bands and valleys, is 4.39 mₑ. At the edge's own wavevector, the next band lies 1.34 eV lower. Among the states within 0.1 eV of the edge, that vertical distance falls to about 0.84 eV.", "The gap of these bands, 0.91 eV, is well under HSE06's with spin–orbit coupling, 2.09, so their edges may be other states than the real ones, or have other shapes.", "The remaining notes are on the crystal's structure and ground state.", "The crystal's strongest bonds, judged by their lengths, formed layers before its relaxation, and now form a three-dimensional network.", "The crystal lies 27 meV per atom above another structure of this formula, a measured one (COD 1007035) in space group P2_1/m."], "on_the_method": {"known_error": "These bands' gap is far from HSE06's, which our tests don't cover, and a light band's mass can then be off by a factor of two or more."}}, "run_times": {"this_property": ["r²SCAN+rVV10 single point with band energies, 5 runs (12 atoms, 144 k-points): from 8 s (bands at 114 k-points) to 14 s (bands at 320 k-points) on 16 vCPUs (AMD EPYC), summing to 50 s.", "BoltzTraP2, band interpolation and Boltzmann transport (12 atoms, 2 bands, 637 irreducible k-points): 11 s on 4 vCPUs (AMD EPYC).", "Together these used 14 vCPU-minutes."]}}